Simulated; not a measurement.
{"formula": "CrTa2O5N", "space_group": "P1", "property": "relaxed structure and formation energy", "method": {"name": "r²SCAN+U (U = 1 eV on Cr)", "program": "dft", "known_error": "On oxides and halides with a U in our tests, it missed measured formation enthalpies by 0.03 eV per atom and volumes by 1% on average. Its competing phases and elements may have used any of our builds. Put on one zero, their energies agreed within 0.13 meV per atom in nine of ten, but about one magnetic run in fifty ended in another state."}, "notes": ["A learned potential took the relaxation's first steps, and DFT finished it. No distortion of lower symmetry was looked for, except any that an order of spins or orbitals brings, so the crystal may be unstable against one.", "The values with spin–orbit coupling rest on a further run, with no atom moved and the spins started along c. All the others leave it out.", "The hull is built from a list of measured and predicted phases of these elements, in the same method. Most of those were relaxed by a learned potential and then loosely by DFT, which in a few left the potential's cell as it was.", "The energies of the metals with a U, and of O₂, F₂ and Cl₂, each have a shift that is fitted to measured formation enthalpies.", "A label such as Cr1 counts that element's sites, in the structure's order.", "Its gap is called direct or indirect in the zone of the magnetic cell, which is twice as large as the crystal's primitive cell and folds its bands.", "In our tests on oxides, the gap in r²SCAN with a U missed measured ones by 0.5 eV on average, and was about as often too wide as too narrow.", "r²SCAN+U can choose the wrong magnetic order, or give one to a crystal that really has none."], "values": {"formation_energy_eV_per_atom": -2.615, "energy_above_hull_meV_per_atom": 45, "band_gap_eV": 2.06, "gap_is_direct": false, "least_direct_gap_eV": 2.14, "density_g_per_cm3": 8.33, "volume_Å3_per_atom": 11.25, "magnetic_order": "antiferromagnetic", "kind_of_order_is_decided_in_this_method": true, "net_moment_μB_per_formula_unit": 0.0, "formation_energy_with_spin_orbit_eV_per_atom": -2.612, "band_gap_with_spin_orbit_eV": 2.05, "dimensions_of_bonding": 3, "is_polar": true, "nearest_neighbours_Å": {"Ta–N": 1.9, "Ta–O": 1.94, "Cr–O": 1.99, "Cr–N": 2.0}, "neighbours": {"Cr1": "2 N at 2.00 and 2.01 Å and 4 O (2 at 2.03, 1 at 2.05 and 1 at 2.06 Å) [CrN₂O₄ octahedron, angles 79 to 100°]", "Cr2": "6 O at 1.99 to 2.04 Å [CrO₆ octahedron, angles 82 to 98°]", "Ta1": "6 O at 1.94 to 2.06 Å [TaO₆ octahedron, angles 82 to 98°]", "Ta2 and Ta4": "1 N at 1.90 to 1.91 Å and 5 O at 1.94 to 2.18 Å [TaNO₅ octahedron, uneven bonds, angles 76 to 102°]", "Ta3": "2 N at 1.95 Å and 4 O (1 at 1.99, 1 at 2.06 and 2 at 2.11 Å) [TaN₂O₄ octahedron, angles 79 to 104°]", "O1 and O5": "2 Ta at 1.99 to 2.06 Å and 1 Cr at 2.03 to 2.04 Å", "O2, O3, O4, O6, O7, O9 and O10": "2 Ta at 1.94 to 2.12 Å and 1 Cr at 1.99 to 2.06 Å", "O8": "2 Ta at 1.94 and 2.18 Å and 1 Cr at 2.01 Å", "N1": "2 Ta at 1.90 and 1.95 Å and 1 Cr at 2.01 Å", "N2": "2 Ta at 1.91 and 1.95 Å and 1 Cr at 2.00 Å"}, "shortest_distances_of_other_pairs_Å": {"Cr–Ta": 2.94, "Ta–Ta": 2.98}, "lowest_mixture_of_other_formulas": [{"formula": "CrTaO4", "space_group": "I4_1md", "share_of_atoms": 0.667, "formation_energy_eV_per_atom": -2.875, "structure_is_from": "the Materials Project"}, {"formula": "TaON", "space_group": "P2_1/c", "share_of_atoms": 0.333, "formation_energy_eV_per_atom": -2.229, "structure_is_from": "the Materials Project"}], "energy_above_that_mixture_meV_per_atom": 45}, "structure": {"cell": {"a": 4.701, "b": 4.701, "c": 9.16, "alpha": 89.79, "beta": 89.93, "gamma": 89.72}, "sites": [["Cr", "1a", 0, 0, 0], ["Cr", "1a", 0.4988, 0.5019, 0.499], ["Ta", "1a", 0.0003, 0.99, 0.337], ["Ta", "1a", 0.0157, 0.0013, 0.6788], ["Ta", "1a", 0.504, 0.4741, 0.8358], ["Ta", "1a", 0.5088, 0.4871, 0.1606], ["O", "1a", 0.1923, 0.1965, 0.4982], ["O", "1a", 0.1949, 0.1954, 0.172], ["O", "1a", 0.2998, 0.6983, 0.335], ["O", "1a", 0.3068, 0.7001, 0.6635], ["O", "1a", 0.3089, 0.6955, 0.0016], ["O", "1a", 0.6945, 0.3039, 0.3333], ["O", "1a", 0.6986, 0.3063, 0.6637], ["O", "1a", 0.7991, 0.8036, 0.4955], ["O", "1a", 0.802, 0.8029, 0.1735], ["O", "1a", 0.8043, 0.8049, 0.8299], ["N", "1a", 0.1966, 0.198, 0.833], ["N", "1a", 0.6996, 0.3025, 0.0027]], "relaxed_in": "r²SCAN+U (U = 1 eV on Cr)", "before_relaxation": {"source": "a calculated one from the Alexandria database", "space_group": "P1", "cell": {"a": 4.759, "b": 4.761, "c": 9.252, "alpha": 89.8, "beta": 89.91, "gamma": 89.73}, "sites": [["Cr", "1a", 0, 0, 0], ["Cr", "1a", 0.4976, 0.5026, 0.4987], ["Ta", "1a", 0.0004, 0.9906, 0.3366], ["Ta", "1a", 0.0141, 0.0014, 0.6786], ["Ta", "1a", 0.5022, 0.4747, 0.8357], ["Ta", "1a", 0.5089, 0.4876, 0.1604], ["O", "1a", 0.1898, 0.1959, 0.4978], ["O", "1a", 0.1953, 0.1968, 0.1727], ["O", "1a", 0.2983, 0.6997, 0.3333], ["O", "1a", 0.3054, 0.7017, 0.6647], ["O", "1a", 0.3091, 0.6949, 0.0013], ["O", "1a", 0.694, 0.3045, 0.3315], ["O", "1a", 0.698, 0.3073, 0.6649], ["O", "1a", 0.7993, 0.8061, 0.4947], ["O", "1a", 0.8009, 0.8033, 0.1739], ["O", "1a", 0.803, 0.8052, 0.8284], ["N", "1a", 0.1967, 0.1989, 0.8312], ["N", "1a", 0.6977, 0.3046, 0.0019]]}}, "notes_on_the_results": {"notes": ["Through its 4 O and 2 N, Cr1 shares edges with 2 Ta, and corners with 8 Ta. Through its 6 O, Cr2 shares edges with 2 Ta, and corners with 8 Ta. Through its 6 O, Ta1 shares edges with 1 Cr and 1 Ta, and corners with 4 Cr and 4 Ta (Ta–O–Ta 129 to 134°). Through their 5 O and 1 N, Ta2 and Ta4 each share edges with 1 Cr and 1 Ta, and corners with 4 Cr and 4 Ta (Ta–N/O–Ta 124 to 136°). Through its 4 O and 2 N, Ta3 shares edges with 1 Cr and 1 Ta, and corners with 4 Cr and 4 Ta (Ta–N/O–Ta 124 to 136°).", "The formation energy is relative to Cr's fitted energy, bcc Ta, O₂'s fitted energy and N₂ molecules.", "Another structure of this formula, one from the Materials Project in space group Pmn2_1, lies 3 meV per atom below the crystal, which counts as a tie, and has nearly the same volume.", "Occupations of the d shells' natural orbitals, out of 1 for each spin, with U = 1 eV on Cr: Cr1, majority 0.98 × 2, 0.97, 0.34, 0.30 and minority 0.26, 0.23, 0.09, 0.08, 0.07; Cr2, majority 0.98 × 2, 0.97, 0.30, 0.28 and minority 0.24, 0.22, 0.09, 0.08, 0.07."]}, "run_times": {"relaxation_and_ground_state": ["The learned potential PET-OMat, first guess at the structure, which DFT may not use (18 atoms): 13 s on 4 vCPUs (Intel Xeon).", "r²SCAN+U single point, 27 runs (spin-polarised): from 10 s (18 atoms, 60 k-points, light settings) to 43 s (36 atoms, 96 k-points) on 16 vCPUs (AMD EPYC), summing to 9.5 min.", "r²SCAN+U single point (18 atoms, 50 k-points, light settings): 12 s on 4 vCPUs (AMD EPYC).", "r²SCAN+U relaxation (18 atoms, 50 k-points, spin-polarised, 7 steps): 28 s on 16 vCPUs (AMD EPYC).", "r²SCAN+U single point with band energies, 4 runs (36 atoms, spin-polarised): from 17 s (16 k-points, bands at 12 k-points) to 1.9 min (96 k-points, bands at 101 k-points) on 16 vCPUs (AMD EPYC), summing to 5.2 min.", "r²SCAN+U+SOC single point with band energies (36 atoms, 16 k-points, bands at 12 k-points): 43 s on 16 vCPUs (AMD EPYC).", "Together these used 4.3 vCPU-hours."]}}